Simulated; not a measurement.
{"formula": "Rb5TlCl6", "space_group": "C2/m", "property": "refractive index and optical absorption", "method": {"name": "r²SCAN+rVV10 by independent particles, moved to HSE06's gap, without excitons, local fields, phonons or spin–orbit coupling", "program": "dft", "known_error": "In our tests on 54 crystals with direct gaps over 1.2 eV, it missed the refractive index measured below the gap by 3% on average, while Abbe numbers were about a quarter too high, and absorption near the edge was often only half the measured."}, "notes": ["If p, d or f levels of Tl form a band edge, spin–orbit coupling mixes them, which can shrink the spread between polarisations.", "The onsets share the error of HSE06's gap. In our tests on ten halides of Tl or Pb, HSE06 without spin–orbit coupling missed the measured gap by 0.3 eV on average, either way.", "In our tests on five halides of Tl or Pb, HSE06's gap with the coupling was 0.4 to 1.0 eV narrower than the measured one.", "Coordinates of k are in the reciprocal axes of the conventional cell.", "The remaining notes are on the crystal's structure and ground state.", "Without spin–orbit coupling, the gap in r²SCAN+rVV10 of a halide of Tl or Pb is typically about 10% too narrow.", "With spin–orbit coupling a gap in r²SCAN+rVV10 is usually too narrow, so it needn't be nearer the real one than the gap without."], "caution": "Some of these results are doubtful; see the notes after them.", "values": {"refractive_index_at_long_wavelengths": 1.63, "electronic_permittivity": 2.67, "refractive_index_at_589_nm": 1.66, "birefringence_at_long_wavelengths": 0.0, "birefringence_at_589_nm": 0.0, "abbe_number": 35, "onset_of_direct_absorption_at_1_per_μm_eV": 5.58, "onset_above_band_gap_eV": 0.02, "onset_of_direct_absorption_at_10_per_μm_eV": 5.75, "direct_absorption_at_589_nm_per_μm": 0, "efficiency_of_an_ideal_solar_cell_0.5_μm_thick_by_direct_absorption_percent": 0.0}, "structure": {"cell": {"a": 7.978, "b": 13.817, "c": 7.976, "beta": 109.47}, "sites": [["Rb", "2a", 0, 0, 0], ["Rb", "4g", 0, 0.3337, 0], ["Rb", "4h", 0, 0.1668, 0.5], ["Tl", "2d", 0, 0.5, 0.5], ["Cl", "4i", 0.2524, 0, 0.7477], ["Cl", "8j", 0.248, 0.3349, 0.7486]], "relaxed_in": "r²SCAN+rVV10", "starting_structure": "a calculated one from the Alexandria database"}, "ground_state": {"method": "r²SCAN+rVV10", "program": "dft", "energy_above_hull_meV_per_atom": 10, "magnetic_order": "none"}, "notes_on_the_results": {"notes": ["Every transition is moved up by 0.63 eV, which makes the least direct gap 5.56 eV, as in HSE06. That is also its band gap.", "The transition across r²SCAN+rVV10's least direct gap, at the zone-boundary point k = (0, 0, 0.5), is allowed: its Kane energy 2|p|²/m is 1.63 eV, as a mean over polarisations.", "Some polarisation reaches 1 per μm at 5.56 eV, and at 5.73 eV all of them do, a spread of 0.16 eV. The first polarisation lies nearly perpendicular to the ab plane and the last along b, 90° apart.", "Up to 13 eV, the mean ε₂, smoothed by 0.1 eV, has peaks of 2.7 at 6.1 eV, 4.6 at 7.1 eV, 3.0 at 9.8 eV and 3.1 at 11.4 eV.", "Spin–orbit coupling, which is left out, narrows the least direct gap by 0.38 eV, and may move the onsets by as much."]}, "run_times": {"this_property": ["HSE06 single point with band energies (12 atoms, 18 k-points, bands at 6 k-points): 49 s on 16 vCPUs (Intel Xeon).", "r²SCAN+rVV10 single point with independent-particle optics (12 atoms, 36 k-points, 121 bands, k·p interpolation between the k-points): 75 s on 4 vCPUs (Intel Xeon).", "r²SCAN+rVV10 single point with independent-particle optics (12 atoms, 36 k-points, 1 k-point for the optics, 39 empty bands): 52 s on 4 vCPUs (Intel Xeon).", "Together these used 22 vCPU-minutes."]}}